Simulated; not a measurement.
{"fragment": "Ni(tmeda)(CH3)Cl", "formula": "NiC7H19N2Cl", "abbreviations": {"tmeda": "tetramethylethylenediamine, C6H16N2"}, "face": "Ni₂Al₃(10-11)", "about": "Part of a network of reactions for the thermal atomic layer deposition of Ni2Al3 on itself. The slab was cut from the crystal at rev-vdW-DF2's lattice (a = 4.023, c = 4.895 Å), and is 8.5 Å thick, with its lowest 56% of atoms held and Al outermost. In rev-vdW-DF2 it had the lowest surface energy of 27 endings of 9 low-index faces that aren't polar, each in its smallest cell, at chemical potentials midway between those of the film's equilibria with its two neighbouring solids. In rev-vdW-DF2's tests of this slab with Cl, CO and an adatom, a finer k-mesh than the energies' moved an energy of adsorption by up to 0.01 eV (0.9%), a wider cell (where the site was the same) by 0.01 eV (0.9%), and more held layers by 0.04 eV (2.9%), where the percentages are of those energies' mean size.", "method": "Plane-wave PAW DFT. rev-vdW-DF2 made the structures and vibrations, from starts that learned potentials proposed, and r²SCAN+rVV10, optB88-vdW and RPBE are single points on those structures. optB88-vdW is close kin to rev-vdW-DF2, so their agreement shows little, and RPBE has no dispersion, so it binds large fragments too weakly. A star marks what is adsorbed. Each fragment is alone in its cell on a clean face, where a film that grows is crowded and rough. Energies are electronic, with no zero-point energy unless they say so. The slab is Al96Ni48, with its lowest 80 atoms held, in a cell of 1.93 nm² by 27.5 Å, with a dipole correction. Its k-mesh is 2×2 shifted for structures and 3×3 for energies, which are extrapolated from a Gaussian smearing of 0.2 eV. Each energy had a search for lower electronic states. rev-vdW-DF2's also tested for a magnet, and the other methods have spin only where it found one. Free molecules and solids were relaxed in rev-vdW-DF2 too, in cells and meshes of their own, and each method has one cutoff for them and the slab. Atoms count as bonded within 1.22 times the sum of their covalent radii plus 0.1 Å, and hollows of different stacking aren't told apart. Wavenumbers are with the slab held still, so by the reduced mass the stretch of a bond to one of its atoms is too low, by up to about half where that atom is much the lighter.", "search": "The learned potential PET-MAD relaxed 112 starts, which were made by docking it at random sites. It then tried 96 changes to the lowest. Another learned potential relaxed 144 more starts. DFT relaxed 5 of the proposed structures.", "known_errors": ["Against 9 binding energies of H, O and small molecules on Ru, Rh and Ir, derived from measurements, the mean absolute error was 0.33 eV (29% of the mean size) in rev-vdW-DF2, 0.49 (43%) in r²SCAN+rVV10, 0.33 (29%) in optB88-vdW and 0.29 (25%) in RPBE. In rev-vdW-DF2, all of them were too strong. RPBE's error is mostly that of NH₃ and two alkanes, which it binds too weakly or not at all. In rev-vdW-DF2, 7 differences between them of over 0.2 eV (0.61 on average) were 25% off, and 100% had the right sign. So rev-vdW-DF2 missed our pass mark (0.2 eV and 25%, with differences under 50% off and 85% right in sign). Trends between faces are barely tested. No measured case had a halogen, a precursor or a large ligand, or was on Mo or a compound.", "In all 26 whole reactions that were checked against tabulated enthalpies (of metal halides, carbonyls and RuO₄), all four methods put the way from the gaseous precursor to the film too far uphill, by a mean 1.6 to 1.9 eV a molecule (47% to 57% of the mean size). Their spread doesn't show this error, and how it's shared among the steps is unknown.", "A random 75 early fragments were searched again, about three times as hard and from another seed. In rev-vdW-DF2 that found a state over 0.1 eV lower (3% of a mean formation energy) in 6 of them, by at most 0.8 eV. The larger ones among them had had about 50 to 65 starts on PET-MAD, where later ones have 112."], "first_starts_that_became_something_else_on_PET-MAD": {"Ni(tmeda)(CH3)* + Cl*": 18, "Ni(tmeda)Cl* + CH3*": 14, "Ni(tmeda)* + CH3* + Cl*": 13, "Ni(CH3)Cl* + tmeda*": 10, "others": 1}, "formation_energy_eV": {"reaction": "Ni(solid) + 7 CH4(g) + 2 NH3(g) + HCl(g) → Ni(tmeda)(CH3)Cl* + 8 H2(g)", "rev-vdW-DF2": 2.29, "r²SCAN+rVV10": 2.81, "optB88-vdW": 1.99, "RPBE": 5.85, "range": "3.86 eV, 119% of their mean size (0.82 eV without RPBE)", "signs": "agree"}, "in_rev-vdW-DF2": {"bonded": "Ni to 4 Al; C to 1 Al; N to 1 Al; Cl to 1 Al", "bonds_to_the_slab_Å": {"Ni1–Al(s)": [2.35, 2.42, 2.45, 2.45], "C2–Al(s)": [2.06], "N21–Al(s)": [2.27], "Cl30–Al(s)": [2.39]}, "own_bonds_Å": {"Ni1–N10": 2.22, "C6–N10": 1.48, "N10–C11": 1.48, "N10–C15": 1.49, "C15–C18": 1.53, "C18–N21": 1.5, "N21–C22": 1.48, "N21–C26": 1.49, "Ni1–Cl30": 2.55}, "bader_charge_e": -2.78, "bader_charges_e": {"Ni1": -1.2, "C2": -0.64, "C6": 0.3, "N10": -0.92, "C11": 0.29, "C15": 0.29, "C18": 0.27, "N21": -1.08, "C22": 0.28, "C26": 0.28, "Cl30": -0.77}, "work_function_eV": {"clean": 3.88, "with_it": 3.15}, "largest_move_of_a_slab_atom_Å": 0.44, "poses_and_their_eV_above_it_on_the_structures_mesh": [["Ni to 4 Al; C to 1 Al; N to 1 Al; Cl to 1 Al", 0.0], ["Ni to 4 Al; C to 1 Al; Cl to 1 Al", 0.59], ["Ni to 4 Al; C to 1 Al; Cl to 1 Al", 0.73], ["Ni to 4 Al; C to 1 Al; Cl to 1 Al", 0.76], ["Ni to 4 Al and 1 Ni; C to 1 Al; Cl to 1 Al", 0.87]], "structure_Å": "Ni1 0.00 0.00 1.57; C2 -2.09 1.05 2.30; H3 -2.07 2.05 2.76; H4 -3.11 0.62 2.38; H5 -1.47 0.40 2.97; C6 -0.03 -2.39 3.41; H7 0.12 -2.99 2.50; H8 0.28 -2.99 4.29; H9 -1.10 -2.16 3.49; N10 0.74 -1.14 3.33; C11 0.55 -0.40 4.59; H12 -0.53 -0.25 4.77; H13 0.97 -0.97 5.44; H14 1.02 0.59 4.54; C15 2.17 -1.50 3.16; H16 2.46 -2.18 3.99; H17 2.26 -2.07 2.22; C18 3.08 -0.28 3.14; H19 3.24 0.08 4.18; H20 2.60 0.54 2.59; N21 4.43 -0.48 2.53; C22 5.07 -1.69 3.11; H23 4.53 -2.60 2.79; H24 6.10 -1.76 2.75; H25 5.06 -1.63 4.21; C26 5.25 0.69 2.94; H27 5.31 0.73 4.04; H28 6.26 0.61 2.52; H29 4.78 1.61 2.57; Cl30 0.94 2.21 2.43; Al(s) 0.99 1.69 0.10; Al(s) -1.10 -1.50 0.01; Al(s) -1.73 1.17 0.28; Al(s) 1.47 -0.95 -0.01; Al(s) 4.45 -0.51 0.26"}, "run_times": ["a search for a fragment's poses with the learned potential PET-MAD (174 atoms): 2,091 s on 16 vCPUs (Intel Xeon).", "relaxations with a learned potential, and not DFT (174 atoms): 20 s on one shared H100.", "rev-vdW-DF2 relaxation of a slab, 6 runs (144 to 174 atoms): 128 to 2,537 s each on 16 vCPUs (AMD EPYC, Intel Xeon).", "rev-vdW-DF2 single point on a slab, with a search for lower electronic states, 2 runs (144 atoms): 99 to 707 s each on 16 vCPUs (AMD EPYC, Intel Xeon).", "r²SCAN+rVV10 single point on a slab, with a search for lower electronic states, 2 runs (144 to 174 atoms): 380 to 564 s each on 16 vCPUs (Intel Xeon).", "optB88-vdW single point on a slab, with a search for lower electronic states, 2 runs (144 to 174 atoms): 102 to 223 s each on 16 vCPUs (AMD EPYC, Intel Xeon).", "RPBE single point on a slab, with a search for lower electronic states, 2 runs (144 to 174 atoms): 76 to 140 s each on 16 vCPUs (AMD EPYC, Intel Xeon).", "a run of the DFT code that needed more memory (174 atoms): 855 s on 16 vCPUs (Intel Xeon).", "rev-vdW-DF2 single point on a slab, with a search for lower electronic states (174 atoms): 250 s on 32 vCPUs (AMD EPYC).", "rev-vdW-DF2 force constants of an adsorbate by finite differences in the DFT code, 5 runs (174 atoms): 1,300 to 4,194 s each on 16 vCPUs (AMD EPYC, Intel Xeon)."]}